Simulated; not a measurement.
{"material": "amorphous Si₈₄B₁₆ oxide", "nominal_atomic_percent": {"B": 5.48, "O": 65.75, "Si": 28.77}, "how_its_cells_were_made": "The learned potential PET-MAD-S 1.6 cooled 6 melts of about 101 atoms (starting temperature 4500 K) at 120 K/ps, with its pressure corrected to DFT's, to 45% of their starting temperature, and then to 300 K in a few ps. VASP, in r²SCAN+rVV10 without spin, then relaxed each glass's atoms and volume at 0 K. Springs kept the hot anions from pairing. So fast a quench leaves more disorder than a real glass has, and the composition may really crystallise or unmix.", "cell": "Number 1 of 6. One cell's values scatter about the glass's.", "atoms_in_the_cell": {"B": 6, "O": 67, "Si": 29}, "structure": {"method": "A learned potential's quench, last relaxed in r²SCAN+rVV10 by our DFT code.", "cubic_cell_side_angstrom": 11.564, "positions_angstrom": {"B": [[9.99, 0.74, 8.01], [1.92, 5.78, 10.01], [2.94, 10.09, 4.9], [10.25, 2.39, 3.92], [6.89, 4.04, 1.39], [4.81, 2.48, 8.25]], "O": [[2.52, 2.42, 4.68], [7.41, 1.47, 3.89], [1.26, 4.75, 4.09], [4.8, 1.85, 11.38], [2.75, 4.63, 6.29], [0.3, 7.55, 5.21], [4.77, 10.76, 1.56], [2.85, 4.85, 9.65], [7.18, 8.61, 5.56], [1.74, 9.68, 4.39], [0.88, 3.59, 8.63], [2.35, 2.32, 10.42], [8.22, 7.03, 3.65], [10.82, 11.22, 7.8], [0.24, 5.89, 7.31], [8.36, 10.97, 10.84], [9.49, 1.44, 6.94], [1.88, 8.01, 7.17], [2.66, 0.27, 0.35], [4.7, 8.22, 0.95], [0.55, 3.4, 6.13], [3.2, 11.41, 5.25], [0.11, 7.74, 0.61], [6.51, 4.04, 0.07], [6.3, 3.06, 2.14], [11.15, 3.02, 3.1], [11.16, 8.7, 3.0], [5.72, 7.54, 3.78], [9.95, 1.08, 3.65], [5.59, 3.03, 9.25], [9.62, 1.09, 9.29], [10.91, 8.48, 7.49], [3.94, 6.62, 7.91], [1.98, 7.06, 9.58], [8.36, 10.57, 4.22], [5.25, 10.48, 7.99], [5.27, 4.62, 6.89], [3.22, 7.53, 3.1], [7.04, 5.97, 5.65], [2.46, 6.85, 0.81], [9.62, 3.07, 4.94], [0.45, 5.29, 1.75], [10.09, 5.32, 3.42], [3.71, 0.19, 9.58], [4.82, 1.57, 3.86], [7.05, 9.48, 1.0], [6.14, 3.73, 4.59], [9.72, 9.54, 0.99], [7.43, 1.84, 10.75], [10.99, 10.01, 5.37], [5.31, 1.56, 7.35], [4.07, 6.53, 5.36], [10.05, 3.96, 7.48], [8.34, 0.06, 1.83], [3.98, 9.19, 5.01], [6.7, 11.26, 6.07], [8.83, 10.0, 6.84], [5.32, 9.98, 10.64], [9.47, 7.0, 1.51], [2.5, 9.52, 1.57], [7.27, 0.34, 8.61], [0.9, 5.47, 10.86], [2.73, 0.39, 2.86], [7.81, 4.93, 1.94], [7.68, 3.51, 6.66], [3.47, 2.78, 8.15], [3.42, 9.08, 9.06]], "Si": [[6.15, 2.44, 3.63], [8.86, 5.99, 2.61], [2.38, 3.37, 9.2], [4.41, 10.31, 9.34], [7.04, 7.27, 4.68], [6.58, 4.45, 5.95], [3.32, 1.09, 4.2], [8.51, 0.39, 3.4], [0.93, 6.35, 0.65], [0.28, 8.99, 4.43], [4.22, 7.73, 4.33], [9.2, 2.97, 6.5], [11.52, 4.61, 3.12], [5.49, 9.6, 0.64], [2.87, 7.72, 8.42], [8.17, 0.69, 9.89], [0.41, 7.43, 6.83], [3.21, 8.04, 1.58], [6.06, 2.71, 10.77], [8.37, 10.4, 0.78], [10.49, 8.27, 1.57], [3.41, 1.18, 10.83], [3.15, 11.01, 1.63], [10.43, 9.93, 6.89], [6.13, 0.17, 7.5], [1.85, 3.77, 5.25], [7.75, 10.11, 5.65], [0.06, 4.26, 7.41], [4.0, 5.6, 6.65]]}}, "density": {"method": "The volume that VASP's r²SCAN+rVV10 gave after the learned potential's quench.", "known_error": "It was 4% from the measured density (root mean square) in 45 oxide glasses and dense films.", "g_per_cm3": 2.1}, "thermal_conductivity": {"method": "Calculated by the harmonic theory of Allen and Feldman, in r²SCAN+rVV10 without spin, by our plane-wave PAW DFT code. That relaxed the cell's atoms again at its volume, to 0.003 eV/Å, and found its force constants by perturbation theory, at 500 eV and Γ. They were interpolated to 4×4×4 wavevectors, with the long-ranged forces of the Born charges. A mode's diffusivity sums its couplings to the others by the heat flux, and we gave that sum's delta function a Gaussian's standard deviation of 1.6 meV, which is four spacings of the lower half of the modes. The modes have Bose–Einstein statistics, and the structure is frozen at every temperature. Anharmonicity, the long free paths of sound waves, any electrons' heat and a film's interfaces are left out.", "known_error": "It usually reads low, and it failed its check on films. For about 55 bulk oxide glasses at room temperature, it gave a median 0.8 of the measured value, and 0.65 to 1.1 for eight in ten. About a quarter of those were measured as diffusivities, which we multiplied by our own heat capacities. For 19 oxide and nitride films the median was 0.8 too, but that range was 0.5 to 1.6, and it predicted the changes between one laboratory's films no better than assuming none. In–Zn and In–Ga–Zn oxides read 0.45 to 0.75, and no oxide of Hf or Zr could be checked. Other temperatures are nearly unchecked, and the cold values can be much lower still, as Si₃N₄'s was at 100 K.", "at_300_k_w_per_m_k": 0.887, "along_x_y_and_z_at_300_k_w_per_m_k": [0.9, 1.03, 0.734], "by_temperature_w_per_m_k": {"100 K": 0.447, "150 K": 0.618, "200 K": 0.737, "250 K": 0.823, "300 K": 0.887, "400 K": 0.977, "500 K": 1.04, "600 K": 1.07}}, "dielectric_response": {"method": "Perturbation theory in r²SCAN+rVV10 by our DFT code, on a shifted 2×2×2 mesh, with the ions' part from the harmonic modes at Γ. One soft mode can dominate that part in a cell.", "known_error": "These weren't themselves checked against measurements. In 356 oxide cells both constants were a median 2% above those of a method in VASP, whose static constant erred by about 25% against measured oxides. That one was 1.6 to 1.8 times too high for five of nine films with much La or Zr, and only 0.4 to 0.6 of the four highest measured constants, those of Nb₂O₅, SrTa₂O₆, LaLuO₃ and a bismuth borate.", "electronic_dielectric_constant": 2.09, "static_dielectric_constant": 3.63, "mean_born_charges_e": {"B": 2.25, "O": -1.59, "Si": 3.21}}, "run_times": ["r²SCAN+rVV10 relaxation, perturbation theory with a field and Allen–Feldman sums in our DFT code (102 atoms): 1,216 s on 16 vCPUs (AMD EPYC)."]}